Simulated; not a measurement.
{"formula": "Sr2YbS3", "space_group": "P-3m1", "property": "optical response and colour of a metal", "method": {"name": "r²SCAN+rVV10", "program": "dft", "known_error": "In our tests on 21 metals, its reflectance near 633 nm missed the measured one by 4 percentage points in the median, but by 19 to 28 in copper, TiN and AuAl₂, and in an earlier test by 38 in VN."}, "notes": ["The spectrum is that of independent particles, without local fields or spin–orbit coupling. The free electrons' damping isn't calculated, but taken as 0.1 eV. The transitions between bands are smeared by 0.1 eV, and their lifetimes, which would smooth peaks and dips, are left out.", "A reflectance is a flat surface's at normal incidence, and the colour is that of its mirror reflection in daylight. They and ε are means over polarisations. The film is free-standing and has that mean ε, and the sunlight is AM1.5G. The sphere is far smaller than the wavelength, and a value for a range is a mean over photon energy.", "Correlation, which makes the electrons of a narrow f band heavier, is left out, so the real plasma energies are probably lower. r²SCAN+rVV10 misplaces the f levels of Yb, so the transitions from or to them are unreliable.", "The lowest plasmon is taken as the first energy at which ε₁ rises through zero with an ε₂ under 2, or under 5 if that zero is sharp. The strongest peak of energy loss can lie far higher. Over 8 eV ε₁ often grazes zero, so the plasmon can be many eV wide, and another zero could have counted. Its energy hasn't been tested against measurement.", "The remaining notes are on the crystal's structure and ground state.", "r²SCAN binds trivalent Yb too weakly, by about 0.6 eV for each Yb atom beyond its usual error, and divalent YbCl₂ by 0.4, in our tests against measurement."], "caution": "The crystal's structure or ground state is in some doubt; see the notes after the results.", "structure": {"cell": {"a": 4.131, "c": 10.199}, "sites": [["Sr", "2d", "1/3", "2/3", 0.3272], ["Yb", "1a", 0, 0, 0], ["S", "1b", 0, 0, 0.5], ["S", "2d", "1/3", "2/3", 0.8496]], "relaxed_in": "r²SCAN+rVV10", "starting_structure": "a calculated one from the Open Quantum Materials Database"}, "values": {"unscreened_plasma_energy_of_free_electrons_eV": 0.81, "polarisation_of_plasmon_and_onset": "none, as they are those of the mean ε", "lowest_plasmon_eV": 12.02, "interband_onset_eV": null, "reflectance_percent": {"450 nm": 15, "550 nm": 13, "633 nm": 13, "650 nm": 14}, "permittivity_at_633_nm": {"ε1": 4.3, "ε2": 1.3}, "interband_ε2": {"0.5 eV": 6.4, "0.75 eV": 3.7, "1 eV": 2.3, "1.25 eV": 1.8, "1.5 eV": 1.5, "2 eV": 1.3, "3 eV": 0.52, "5 eV": 4.3}, "colour_CIELAB": {"L*": 43, "a*": 1, "b*": -4, "C*": 4}, "sunlight_absorbed_by_an_opaque_piece_percent": 85, "daylight_through_a_10_nm_film_percent": 87, "width_of_hyperbolic_range_eV": 0.0, "absorption_of_a_small_sphere_in_water_um2_per_um3": {"400 to 700 nm": 3.1, "700 to 1350 nm": 4.3}, "mean_interband_ε2_from_800_to_2500_nm": 2.8}, "ground_state": {"method": "r²SCAN+rVV10", "program": "dft", "energy_above_hull_meV_per_atom": 29, "magnetic_order": "none"}, "notes_on_the_results": {"notes": ["The mean ε₁ first rises through zero at 0.41 eV, but with an ε₂ of 9.4 that is too damped to count as a plasmon. The lowest zero that is sharp, or has little loss, is the plasmon at 12.02 eV.", "The mean ε₂ of the transitions between bands is already over 1 at 0.3 eV, the lowest energy that is looked at, so no onset is given. But it falls under 1 higher up. Counting only energies below 5 eV, it stays there longest from 2.15 eV, and that stretch ends at 3.43 eV. A clear window, in which it stays under 1 just above the plasmon, is looked for only where the plasmon lies under 5 eV.", "Between 0.5 and 5 eV, a small sphere of it in water absorbs with its most prominent peak at 0.70 eV, where its cross-section for each volume is 6.3 μm² per μm³ and ε is 2.0 + 4.4i for the polarisation that absorbs most. By 5 eV that cross-section has risen further, to 23. The sphere's plasmon needs ε₁ near −3.5 and a small ε₂.", "From 0.34 eV to 0.42 eV, ε₁ is negative for one polarisation and positive for another. But to count as hyperbolic it has to be larger in size than ε₂ in both, and no such range is 0.05 eV wide. Within that stretch it comes nearest at 0.40 eV, where ε is −0.34 + 9.8i across c and 0.34 + 9.5i along c.", "The remaining notes are on the crystal's structure and ground state.", "r²SCAN puts ytterbium's filled 4f states too high, which often closes a gap. In that functional the crystal's electrons nearly fill whole bands, so the real one may well be a semiconductor.", "Spin–orbit coupling takes the ground state's density of states at the Fermi level from 0.42 to 0.00 per eV per atom."]}, "run_times": {"this_property": ["r²SCAN+rVV10 single point with independent-particle optics (6 atoms, 540 k-points, 90 bands, k·p interpolation between the k-points): 91 s on 4 vCPUs (Intel Xeon)."]}}